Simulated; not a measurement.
{"formula": "MgCoIn2", "space_group": "Cmcm", "property": "magnetic moments under pressure", "method": {"name": "r²SCAN, from cells of slightly less and more volume with the shape and atoms relaxed, at 0 K", "program": "dft", "known_error": "In our tests of r²SCAN on three strongly magnetic metals, the net moment's fall with pressure was within 12% of the measured one in two of them, but three times too small in YFe₂, and in 29 crystals whose d ln m/d ln V was 1 or more, another meta-GGA found no magnetic order in half, and typically differed by a factor of two in the rest."}, "notes": ["The remaining notes are on the crystal's structure and ground state.", "r²SCAN puts the magnetic metals Cr, Fe and Co too low in energy beside many of their compounds, so one that has been made can seem unstable, most of all where that element is among its competing phases.", "r²SCAN can give a metal moments that are too large, or that the real one lacks, and can choose the wrong order."], "structure": {"cell": {"a": 3.512, "b": 10.184, "c": 8.54}, "sites": [["Mg", "4c", 0, 0.059, 0.25], ["Co", "4c", 0, 0.7654, 0.25], ["In", "8f", 0, 0.3606, 0.0487]], "relaxed_in": "r²SCAN", "starting_structure": "a calculated one from the Alexandria database"}, "values": {"log_moment_slope_with_log_volume": 1.44, "hydrostatic_bulk_modulus_GPa": 65.1}, "ground_state": {"method": "r²SCAN", "program": "dft", "energy_above_hull_meV_per_atom": 85, "magnetic_order": "ferromagnetic"}, "notes_on_the_results": {"notes": ["With 2% less and more volume (steps of 0.02 in ln V), and the shape and atoms relaxed, in the same magnetic order, the pressure changes by +1.38 and −1.22 GPa, which is a bulk modulus of 65.1 GPa. Each 1% of volume changes a by 0.57%, b by 0.15% and c by 0.28%.", "The integral of the spin density's size, which is 0.42 μB per atom, changes by −2.87% when squeezed and by +2.89% when stretched, so d ln m/d ln V is 1.44. The net moment changes by −0.028 and +0.031 μB per formula unit."]}, "run_times": {"this_property": ["r²SCAN relaxation in a fixed cell, 8 runs (8 atoms, 576 k-points, spin-polarised): from 20 s (2 steps) to 41 s (3 steps) on 16 vCPUs (Intel Xeon), summing to 3.8 min."]}}